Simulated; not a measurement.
{"series": "Loss of NMe2 from MH2(NMe2)2 as a radical, in the gas", "what_changes": "the central atom, M", "about": "These values are gathered from the members' own records, and the series may have further members that aren't given here. A pair of members is compared in the methods that have both. The methods disagree on it if two put it in opposite orders, each by more than any stated margin, and it's otherwise too close to tell if one is within that margin. Signs are counted likewise. A percentage is null where the mean size is within the margin. Agreement between methods doesn't show that they're right.", "quantities": [{"quantity": "the reaction's enthalpy at 298 K, in kJ/mol", "methods_and_checks": ["Single points, in Gaussian bases, on PBE0-D3(BJ) structures, with shared vibrational and spin–orbit terms. CCSD(T) is in a triple-zeta basis, with MP2's correction to quadruple zeta. A member may never have been made. The check that follows covers only the members that are marked as within it. On 36 measured main-group bond enthalpies (nearly all to H, halogens or alkyls, and none of them to Ga or In), ωB97M-V is off by a mean of 10 kJ/mol (3.1%), and passes the marks that were set beforehand."], "members": [{"member": "SiH2(NMe2)2", "ωB97M-V": 391.1, "PBE0-D3(BJ)": 366.0, "r²SCAN-D4": 350.3, "ωB97M(2)": 394.8, "CCSD(T)": 390.8}, {"member": "GeH2(NMe2)2", "ωB97M-V": 290.3, "PBE0-D3(BJ)": 276.0, "r²SCAN-D4": 257.7, "ωB97M(2)": 302.7, "CCSD(T)": 302.7}, {"member": "SnH2(NMe2)2", "ωB97M-V": 242.6, "PBE0-D3(BJ)": 224.9, "r²SCAN-D4": 205.2, "ωB97M(2)": 252.3, "CCSD(T)": 251.4}], "agreement": {"margin": 4.0, "all methods": {"on_each_member's_sign": {"agree": 3, "disagree": 0}, "on_each_pair's_order": {"agree": 3, "disagree": 0}}, "PBE0-D3(BJ) against ωB97M-V": {"on_each_member's_sign": {"agree": 3, "disagree": 0}, "on_each_pair's_order": {"agree": 3, "disagree": 0}, "mean_difference": -19.0, "mean_absolute_difference_as_percent_of_the_mean_size": 6.2, "mean_absolute_difference_in_changes_between_members_as_percent_of_their_mean_size": 7.3}, "r²SCAN-D4 against ωB97M-V": {"on_each_member's_sign": {"agree": 3, "disagree": 0}, "on_each_pair's_order": {"agree": 3, "disagree": 0}, "mean_difference": -36.9, "mean_absolute_difference_as_percent_of_the_mean_size": 12.0, "mean_absolute_difference_in_changes_between_members_as_percent_of_their_mean_size": 5.5}, "ωB97M(2) against ωB97M-V": {"on_each_member's_sign": {"agree": 3, "disagree": 0}, "on_each_pair's_order": {"agree": 3, "disagree": 0}, "mean_difference": 8.6, "mean_absolute_difference_as_percent_of_the_mean_size": 2.8, "mean_absolute_difference_in_changes_between_members_as_percent_of_their_mean_size": 5.9}, "CCSD(T) against ωB97M-V": {"on_each_member's_sign": {"agree": 3, "disagree": 0}, "on_each_pair's_order": {"agree": 3, "disagree": 0}, "mean_difference": 6.97, "mean_absolute_difference_as_percent_of_the_mean_size": 2.3, "mean_absolute_difference_in_changes_between_members_as_percent_of_their_mean_size": 8.6}}}, {"quantity": "the length of the bond that breaks, in Å", "methods_and_checks": ["Relaxed in PBE0-D3(BJ), in the DFT code. On 33 measured gas-phase bond lengths, PBE0-D3(BJ) is off by a mean of 0.009 Å (0.5%), and passes the marks that were set beforehand."], "members": [{"member": "SiH2(NMe2)2", "PBE0-D3(BJ)": 1.713}, {"member": "GeH2(NMe2)2", "PBE0-D3(BJ)": 1.826}, {"member": "SnH2(NMe2)2", "PBE0-D3(BJ)": 2.02}]}]}